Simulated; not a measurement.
{"formula": "SiAs4Se8", "space_group": "F-43m", "property": "orbital make-up of the electronic states", "method": {"name": "r²SCAN+rVV10, with Löwdin's projections of the states", "program": "our DFT code", "known_error": "In our tests on 61 crystals, our DFT code and VASP agreed within 0.05 eV on a centre and 1 point on a share nine times in ten, but another choice of orbitals often changes a share by 10 to 60% of itself, and typically moves a centre by 0.1 eV, or by 0.3 for an early metal's d and 0.7 for a metal's p."}, "notes": ["Our DFT code projects the states on free atoms' orbitals, made orthogonal by Löwdin's method, and our own script averages over energy, so counts and shares are approximate.", "A shell's centre is the mean energy of the middle 80% of its filled states, over all its element's atoms, and its marks are the means around their 10% and 90% points. Its count includes its share of the bonds, so a formally empty shell has one too.", "Energies are from the valence-band top, and states are counted down to −17 eV. A shell may have gaps between its marks, so its centre is a mean and needn't be a level. Weight in a distant band can pull a mark far out, and the centre too.", "The shares of the highest filled and the lowest empty state are means over any states that are degenerate with them. Those within 0.3 eV can differ, since a flatter band nearby can outweigh that state.", "The rest of the states lies in shells that aren't named, such as most elements' outer s, or in no orbital, as between the atoms.", "These states are calculated without spin–orbit coupling, which would split Se 4p."], "caution": "The crystal's structure or ground state is in some doubt; see the notes after the results.", "values": {"filled_shells": {"Si 3p": {"electrons_per_atom": 2.3, "centre_eV": null, "lower_mark_eV": null, "upper_mark_eV": -2.2}, "As 4s": {"electrons_per_atom": 1.9, "centre_eV": -10.24, "lower_mark_eV": -14.7, "upper_mark_eV": -1.8}, "As 4p": {"electrons_per_atom": 2.7, "centre_eV": null, "lower_mark_eV": null, "upper_mark_eV": -2.2}, "Se 4p": {"electrons_per_atom": 4.3, "centre_eV": -2.81, "lower_mark_eV": -6.6, "upper_mark_eV": -0.8}}, "shares_within_0.3_eV_of_the_valence_band_top_percent": {"Se 4p": 83, "As 4s": 13, "As 4p": 2, "the rest": 2}, "shares_within_0.3_eV_of_the_conduction_band_bottom_percent": {"As 4p": 53, "Se 4p": 25, "As 4s": 2, "Si 3p": 2, "the rest": 18}, "shares_of_the_highest_filled_state_percent": {"Se 4p": 85, "As 4s": 13, "As 4p": 1, "the rest": 1}, "shares_of_the_lowest_empty_state_percent": {"As 4p": 58, "Se 4p": 18, "As 4s": 3, "Si 3p": 2, "the rest": 20}}, "structure": {"cell": {"a": 10.911}, "sites": [["Si", "4a", 0, 0, 0], ["As", "16e", 0.3853, 0.3853, 0.3853], ["Se", "16e", 0.1207, 0.1207, 0.1207], ["Se", "16e", 0.6193, 0.6193, 0.6193]], "relaxed_in": "r²SCAN+rVV10", "starting_structure": "a calculated one from the Open Quantum Materials Database"}, "ground_state": {"method": "r²SCAN+rVV10", "program": "our DFT code", "energy_above_hull_meV_per_atom": 49, "magnetic_order": "none"}, "notes_on_the_results": {"notes": ["Part of Si 3p lies far down, among the s bands, which pull its lower mark down to −13.2 eV, and can pull its centre too, which comes out at −6.17 eV, so neither is given as a value.", "Part of As 4p lies far down, among the s bands, which pull its lower mark down to −11.2 eV, and can pull its centre too, which comes out at −4.58 eV, so neither is given as a value.", "The remaining notes are on the crystal's structure and ground state.", "At its size, the gap in r²SCAN+rVV10 is typically 20 to 40% too narrow, by our tests, and can be under half the real one."]}, "run_times": {"this_property": ["Our DFT code, r²SCAN+rVV10 single point with density of states (13 atoms, 5×5×5 k-mesh, 9×9×9 k-mesh for the density of states): 29 s on 16 vCPUs (AMD EPYC)."]}}